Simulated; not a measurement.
{"formula": "Mg3HgO4", "space_group": "Pmn2_1", "property": "infrared spectrum", "method": {"name": "r²SCAN, from the harmonic vibrations at Γ and the Born charges", "program": "dft", "known_error": "In our tests of r²SCAN on 200 measured infrared and Raman lines of 41 crystals, half of the frequencies were within 1.6% and nine in ten within 7%, soft ones worst, but no intensity was compared with a measurement."}, "notes": ["By symmetry, the optical modes are 10A2, seen in Raman spectra alone; and 13A1 + 9B1 + 13B2, seen in both Raman and infrared spectra.", "Only a few kinds of bond are examined in naming a mode's motion, so it may also stretch others.", "The lines are at their harmonic, transverse frequencies. Stability away from Γ wasn't calculated. Intensities are areas, averaged over directions and for a mole of the formula as it's written. A relative one has the largest as 100, and is null where symmetry forbids the line. Brackets give the direction of the field that is absorbed. Only the main shares of the kinetic energy are given.", "The values leave out spin–orbit coupling.", "The remaining notes are on the crystal's structure and ground state.", "The gap in r²SCAN is typically 20 to 30% too narrow, by our tests."], "caution": "Some of these results are doubtful; see the notes after them.", "structure": {"cell": {"a": 6.709, "b": 5.802, "c": 5.372}, "sites": [["Mg", "2a", 0, 0.1748, 0], ["Mg", "4b", 0.2488, 0.6645, 0.9991], ["Hg", "2a", 0, 0.8349, 0.4976], ["O", "2a", 0, 0.2065, 0.3661], ["O", "2a", 0, 0.8409, 0.9268], ["O", "4b", 0.225, 0.3499, 0.8647]], "relaxed_in": "r²SCAN", "starting_structure": "a calculated one from the Alexandria database"}, "values": {"infrared_active_lines": 35, "strongest_line_cm-1": 402, "its_intensity_km_per_mol": 521, "total_intensity_km_per_mol": 4362, "highest_polar_longitudinal_frequency_cm-1": 662, "lines": [{"frequency_cm-1": 55, "symmetry": "A2", "relative_intensity": null, "raman_active": true, "kinetic_energy": "Hg 92%"}, {"frequency_cm-1": 59, "symmetry": "A1 (∥ c)", "relative_intensity": 0, "raman_active": true, "kinetic_energy": "Hg 94%"}, {"frequency_cm-1": 65, "symmetry": "B2 (∥ b)", "relative_intensity": 0, "raman_active": true, "kinetic_energy": "Hg 97%"}, {"frequency_cm-1": 104, "symmetry": "B1 (∥ a)", "relative_intensity": 3, "raman_active": true, "kinetic_energy": "Mg 38%, Hg 36%, O 26%"}, {"frequency_cm-1": 114, "symmetry": "A1 (∥ c)", "relative_intensity": 9, "raman_active": true, "kinetic_energy": "Hg 40%, Mg 34%, O 27%"}, {"frequency_cm-1": 119, "symmetry": "B2 (∥ b)", "relative_intensity": 4, "raman_active": true, "kinetic_energy": "Hg 38%, Mg 36%, O 26%"}, {"frequency_cm-1": 141, "symmetry": "A2", "relative_intensity": null, "raman_active": true, "kinetic_energy": "Mg 61%, O 39%"}, {"frequency_cm-1": 179, "symmetry": "A1 (∥ c)", "relative_intensity": 0, "raman_active": true, "kinetic_energy": "Mg 60%, O 38%"}, {"frequency_cm-1": 203, "symmetry": "A2", "relative_intensity": null, "raman_active": true, "kinetic_energy": "Mg 65%, O 35%"}, {"frequency_cm-1": 207, "symmetry": "B2 (∥ b)", "relative_intensity": 4, "raman_active": true, "kinetic_energy": "Mg 63%, O 36%"}, {"frequency_cm-1": 213, "symmetry": "B1 (∥ a)", "relative_intensity": 2, "raman_active": true, "kinetic_energy": "Mg 64%, O 35%"}, {"frequency_cm-1": 261, "symmetry": "A2", "relative_intensity": null, "raman_active": true, "kinetic_energy": "Mg 57%, O 38%"}, {"frequency_cm-1": 295, "symmetry": "B1 (∥ a)", "relative_intensity": 4, "raman_active": true, "kinetic_energy": "Mg 69%, O 30%"}, {"frequency_cm-1": 301, "symmetry": "A1 (∥ c)", "relative_intensity": 0, "raman_active": true, "kinetic_energy": "Mg 63%, O 36%"}, {"frequency_cm-1": 304, "symmetry": "A2", "relative_intensity": null, "raman_active": true, "kinetic_energy": "Mg 75%, O 24%"}, {"frequency_cm-1": 314, "symmetry": "B2 (∥ b)", "relative_intensity": 0, "raman_active": true, "kinetic_energy": "O 69%, Mg 30%"}, {"frequency_cm-1": 340, "symmetry": "B1 (∥ a)", "relative_intensity": 30, "raman_active": true, "kinetic_energy": "Mg 49%, O 48%"}, {"frequency_cm-1": 348, "symmetry": "B2 (∥ b)", "relative_intensity": 0, "raman_active": true, "kinetic_energy": "O 51%, Mg 49%"}, {"frequency_cm-1": 353, "symmetry": "A1 (∥ c)", "relative_intensity": 17, "raman_active": true, "kinetic_energy": "O 55%, Mg 42%"}, {"frequency_cm-1": 360, "symmetry": "A1 (∥ c)", "relative_intensity": 64, "raman_active": true, "kinetic_energy": "O 82%, Mg 17%"}, {"frequency_cm-1": 373, "symmetry": "A2", "relative_intensity": null, "raman_active": true, "kinetic_energy": "O 85%"}, {"frequency_cm-1": 378, "symmetry": "B2 (∥ b)", "relative_intensity": 7, "raman_active": true, "kinetic_energy": "Mg 65%, O 34%"}, {"frequency_cm-1": 396, "symmetry": "A1 (∥ c)", "relative_intensity": 37, "raman_active": true, "kinetic_energy": "Mg 90%"}, {"frequency_cm-1": 402, "symmetry": "B2 (∥ b)", "relative_intensity": 100, "raman_active": true, "kinetic_energy": "O 82%, Mg 17%"}, {"frequency_cm-1": 414, "symmetry": "B1 (∥ a)", "relative_intensity": 81, "raman_active": true, "kinetic_energy": "Mg 58%, O 42%"}, {"frequency_cm-1": 418, "symmetry": "A1 (∥ c)", "relative_intensity": 17, "raman_active": true, "kinetic_energy": "Mg 55%, O 45%"}, {"frequency_cm-1": 422, "symmetry": "B2 (∥ b)", "relative_intensity": 0, "raman_active": true, "kinetic_energy": "Mg 81%, O 19%"}, {"frequency_cm-1": 453, "symmetry": "A1 (∥ c)", "relative_intensity": 23, "raman_active": true, "kinetic_energy": "O 89%"}, {"frequency_cm-1": 482, "symmetry": "B1 (∥ a)", "relative_intensity": 13, "raman_active": true, "kinetic_energy": "O 92%", "motion": "stretches Mg–O"}, {"frequency_cm-1": 498, "symmetry": "A2", "relative_intensity": null, "raman_active": true, "kinetic_energy": "O 64%, Mg 36%", "motion": "stretches Mg–O"}, {"frequency_cm-1": 502, "symmetry": "B2 (∥ b)", "relative_intensity": 18, "raman_active": true, "kinetic_energy": "O 72%, Mg 28%"}, {"frequency_cm-1": 512, "symmetry": "B1 (∥ a)", "relative_intensity": 67, "raman_active": true, "kinetic_energy": "O 72%, Mg 28%", "motion": "stretches Mg–O"}, {"frequency_cm-1": 514, "symmetry": "B2 (∥ b)", "relative_intensity": 72, "raman_active": true, "kinetic_energy": "O 63%, Mg 37%", "motion": "stretches Mg–O"}, {"frequency_cm-1": 519, "symmetry": "A1 (∥ c)", "relative_intensity": 33, "raman_active": true, "kinetic_energy": "O 79%, Mg 21%", "motion": "stretches Mg–O"}, {"frequency_cm-1": 522, "symmetry": "A1 (∥ c)", "relative_intensity": 55, "raman_active": true, "kinetic_energy": "O 73%, Mg 27%", "motion": "stretches Mg–O"}, {"frequency_cm-1": 525, "symmetry": "A2", "relative_intensity": null, "raman_active": true, "kinetic_energy": "O 65%, Mg 35%", "motion": "stretches Mg–O"}, {"frequency_cm-1": 525, "symmetry": "B1 (∥ a)", "relative_intensity": 59, "raman_active": true, "kinetic_energy": "O 66%, Mg 34%", "motion": "stretches Mg–O"}, {"frequency_cm-1": 533, "symmetry": "A2", "relative_intensity": null, "raman_active": true, "kinetic_energy": "O 73%, Mg 27%", "motion": "stretches Mg–O"}, {"frequency_cm-1": 536, "symmetry": "B2 (∥ b)", "relative_intensity": 26, "raman_active": true, "kinetic_energy": "O 73%, Mg 27%", "motion": "stretches Mg–O"}, {"frequency_cm-1": 537, "symmetry": "A1 (∥ c)", "relative_intensity": 29, "raman_active": true, "kinetic_energy": "O 74%, Mg 26%", "motion": "stretches Mg–O"}, {"frequency_cm-1": 539, "symmetry": "B2 (∥ b)", "relative_intensity": 4, "raman_active": true, "kinetic_energy": "O 80%, Mg 20%", "motion": "stretches Mg–O"}, {"frequency_cm-1": 546, "symmetry": "B1 (∥ a)", "relative_intensity": 17, "raman_active": true, "kinetic_energy": "O 70%, Mg 30%", "motion": "stretches Mg–O"}, {"frequency_cm-1": 549, "symmetry": "A2", "relative_intensity": null, "raman_active": true, "kinetic_energy": "O 71%, Mg 29%", "motion": "stretches Mg–O"}, {"frequency_cm-1": 552, "symmetry": "A1 (∥ c)", "relative_intensity": 5, "raman_active": true, "kinetic_energy": "O 70%, Mg 30%", "motion": "stretches Mg–O"}, {"frequency_cm-1": 578, "symmetry": "B2 (∥ b)", "relative_intensity": 36, "raman_active": true, "kinetic_energy": "O 74%, Mg 26%", "motion": "stretches Mg–O"}]}, "ground_state": {"method": "r²SCAN", "program": "dft", "energy_above_hull_meV_per_atom": 128, "magnetic_order": "none"}, "notes_on_the_results": {"notes": ["The second strongest line, at 414 cm⁻¹, is 81% as strong as the strongest, so a small error could make them change places.", "The Born charges, as means over directions and each element's atoms, are 1.88 for Mg, 2.33 for Hg and −2.00 for O. A line's dipole needn't follow from the mean Born charges, since their principal values run from −2.47 to −1.71 for O."]}, "run_times": {"this_property": ["r²SCAN DFPT Γ-point phonons, permittivity and Born charges with their ground state (16 atoms, 72 k-points, further k-points of its own for the field's response): 7 s on one H100 GPU."]}}